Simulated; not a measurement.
{"material": "amorphous HfSiO₄", "defect": "C in place of Si", "method": "These results are calculated by density functional theory, in the hybrid HSE06 unless a key names another functional. The film is modelled by 6 periodic cells, with no surface, which were chosen from 8 for a low energy, a wide gap and few dangling bonds. First the learned potential PET-MAD-S 1.6 quenched them from the melt at about 70 K/ps, with springs to keep hot anions from pairing. r²SCAN then aged each by keeping whichever of over 100 local disturbances lowered it, and r²SCAN+rVV10 relaxed it to zero stress. Plain r²SCAN then relaxed its atoms once more. Each site is a random Si atom of a cell. The film only relaxes about the defect, and isn't melted or annealed with it, so an impurity that was there during growth may be bonded otherwise. Our plane-wave PAW DFT code relaxed each charge at fixed volume and spin, first in r²SCAN (500 eV) from distorted starts and from the neighbouring charges' structures, and then in HSE06 (450 eV) from the best of those, at Γ. Spin–orbit coupling and zero-point motion are left out. Charged cells have Kumagai and Oba's correction, and vertical levels that of Gake et al., both in our own code, with the film's dielectric constants from perturbation theory in r²SCAN, at Γ in one to three of its cells.", "known_error": "In our tests, mostly on vacancies, H and main-group guests in oxides and nitrides, a site's thermodynamic level in HSE06 moved by 0.05 eV in VASP at the same structures (root mean square), by 0.2 in a cell four times as large, and by 0.2 with 60% more starts, which moved a mean of six sites by 0.1. Most hardly moved, and a few by 1 eV or more. Those starts moved HSE06's vertical levels by 0.4 eV, and formation energies in both HSE06 and r²SCAN by 0.2, apart from two sites in Si₃N₄. Where we compared them, HSE06's gaps of such cells lay from about 1.5 eV under measured ones (SiO₂ and AlN) to about 1 over (Nb₂O₅), so whether a level near an edge is in a real film's gap isn't settled.", "check_against_measurements": "In HSE06, eleven vertical levels in amorphous oxides were 0.9 eV from measured absorption, photoemission and detrapping energies (root mean square), which misses our bar of 0.6, though an absorption also has the attraction that these leave out. The error in a change was 1.2 eV, against 2.1 for predicting none. HSE06's thermodynamic levels in two silicate glasses failed against redox potentials in melts: under 80% of pairs were in order, and changes were worse than predicting none. A melt compensates each charge and these cells don't, and the errors follow the defect's charge, by about 1 eV for each unit.", "definitions": "A level is the Fermi level at which two relaxed charges are equal in energy, whatever barrier lies between them. A vertical level keeps the atoms of its first charge, and has no attraction between electron and hole. Each method's edges are its own highest filled and lowest empty levels of the same cell with nothing added. They can be tail states, and they and the film's own traps can lie on the miscoordinated atoms that a fast quench leaves. U is the level at which a charge gains an electron less that at which it loses one. It is given only at sites where every carrier is on or beside the defect, and the spin on the C changes in both steps with no bond between anions made or broken, so its mean needn't be the difference of the mean levels. A carrier counts as spread if under about half of it lies in a sphere of 15 atoms' volume. So small a cell can't hold a shallow, hydrogen-like state. A state with no unpaired electron is spin-restricted. Each method has its own state of each charge, which is the lowest that it found, except that one with a spread carrier has to be 0.7 eV lower to count, and one with a carrier trapped elsewhere 0.5 eV. Charges that weren't tried can be lower, as the film itself can trap further carriers. A bond is any contact within 0.45 Å of the covalent radii's sum that no third atom bridges at over 80°. Formation energies have the Fermi level at the method's own valence edge, and exchange atoms with graphite and Si. They leave out what the glass itself gained, where undoing the defect shows a gain. If the C held all the change, its formal valence would be the charge plus 4.", "charges_tried": ["+1", "0", "−1", "−2"], "sites": 6, "levels": [{"charges": "+1/0", "above_valence_edge_in_hse06_ev": {"mean": 0.78, "standard_deviation": 0.12, "sites": 6}, "below_conduction_edge_in_hse06_ev": {"mean": 5.16, "standard_deviation": 0.14, "sites": 6}, "above_valence_edge_by_site_in_hse06_ev": [0.82, 0.9, 0.6, 0.81, 0.88, 0.68], "above_valence_edge_where_all_carriers_are_on_or_beside_the_defect_in_hse06_ev": {"mean": 0.82, "sites": 1}, "above_valence_edge_in_r2scan_ev": {"mean": 0.08, "standard_deviation": 0.09, "sites": 6}, "notes_on_hse06": ["At 5 of the 6 sites a carrier lies mainly on the film's atoms beyond the defect's first neighbours at charge +1, in a trap that the film has anyway or that the defect made.", "At 1 of the 6 sites the spin changes on the atoms beside the C, and hardly on the C itself."]}, {"charges": "0/−1", "above_valence_edge_in_hse06_ev": {"mean": 5.03, "standard_deviation": 0.45, "sites": 6}, "below_conduction_edge_in_hse06_ev": {"mean": 0.91, "standard_deviation": 0.43, "sites": 6}, "above_valence_edge_by_site_in_hse06_ev": [4.83, 5.71, 4.97, 4.42, 5.37, 4.87], "above_valence_edge_where_all_carriers_are_on_or_beside_the_defect_in_hse06_ev": {"mean": 5.16, "standard_deviation": 0.67, "sites": 3}, "above_valence_edge_in_r2scan_ev": {"mean": 4.14, "standard_deviation": 0.42, "sites": 6}, "notes_on_hse06": ["At 3 of the 6 sites a carrier lies mainly on the film's atoms beyond the defect's first neighbours at charge −1, in a trap that the film has anyway or that the defect made."]}, {"charges": "−1/−2", "above_valence_edge_in_hse06_ev": {"mean": 3.98, "standard_deviation": 0.46, "sites": 6}, "below_conduction_edge_in_hse06_ev": {"mean": 1.96, "standard_deviation": 0.45, "sites": 6}, "above_valence_edge_by_site_in_hse06_ev": [4.74, 4.2, 3.98, 3.85, 3.75, 3.38], "above_valence_edge_where_all_carriers_are_on_or_beside_the_defect_in_hse06_ev": {"mean": 3.93, "standard_deviation": 0.24, "sites": 3}, "above_valence_edge_in_r2scan_ev": {"mean": 3.13, "standard_deviation": 0.42, "sites": 6}, "notes_on_hse06": ["At 3 of the 6 sites a carrier lies mainly on the film's atoms beyond the defect's first neighbours at charge −1, in a trap that the film has anyway or that the defect made."]}, {"charges": "0/−2", "above_valence_edge_in_hse06_ev": {"mean": 4.51, "standard_deviation": 0.34, "sites": 6}, "below_conduction_edge_in_hse06_ev": {"mean": 1.43, "standard_deviation": 0.32, "sites": 6}, "above_valence_edge_by_site_in_hse06_ev": [4.79, 4.95, 4.48, 4.13, 4.56, 4.12], "above_valence_edge_in_r2scan_ev": {"mean": 3.64, "standard_deviation": 0.32, "sites": 6}}], "vertical_levels": [{"from_charge": "+1", "to_charge": "0", "above_valence_edge_in_hse06_ev": {"mean": 3.36, "sites": 1}, "below_conduction_edge_in_hse06_ev": {"mean": 2.52, "sites": 1}, "above_valence_edge_by_site_in_hse06_ev": [3.36, null, null, null, null, null], "notes_on_hse06": ["At 5 of the 6 sites there is no value, as a carrier lay away from the defect, the orbital nearest the gap wasn't the defect's, the changed state wasn't found on it, or a calculation failed. The mean leaves such sites out."]}, {"from_charge": "−1", "to_charge": "0", "above_valence_edge_in_hse06_ev": {"mean": 2.14, "standard_deviation": 1.83, "sites": 3}, "below_conduction_edge_in_hse06_ev": {"mean": 3.82, "standard_deviation": 1.81, "sites": 3}, "above_valence_edge_by_site_in_hse06_ev": [null, 3.5, null, 0.05, 2.86, null], "notes_on_hse06": ["At 3 of the 6 sites there is no value, as a carrier lay away from the defect, the orbital nearest the gap wasn't the defect's, the changed state wasn't found on it, or a calculation failed. The mean leaves such sites out."]}, {"from_charge": "−1", "to_charge": "−2", "above_valence_edge_in_hse06_ev": {"mean": 5.7, "sites": 1}, "below_conduction_edge_in_hse06_ev": {"mean": 0.23, "sites": 1}, "above_valence_edge_by_site_in_hse06_ev": [null, null, null, 5.7, null, null], "notes_on_hse06": ["At 5 of the 6 sites there is no value, as a carrier lay away from the defect, the orbital nearest the gap wasn't the defect's, the changed state wasn't found on it, or a calculation failed. The mean leaves such sites out."]}, {"from_charge": "−2", "to_charge": "−1", "above_valence_edge_in_hse06_ev": {"mean": 1.38, "standard_deviation": 0.61, "sites": 5}, "below_conduction_edge_in_hse06_ev": {"mean": 4.58, "standard_deviation": 0.64, "sites": 5}, "above_valence_edge_by_site_in_hse06_ev": [1.74, 1.69, 0.64, 2.01, 0.81, null], "notes_on_hse06": ["At 1 of the 6 sites there is no value, as a carrier lay away from the defect, the orbital nearest the gap wasn't the defect's, the changed state wasn't found on it, or a calculation failed. The mean leaves such sites out."]}], "u_by_charge_in_hse06_ev": {"−1": {"mean": -1.23, "standard_deviation": 0.58, "sites": 3}}, "states_in_hse06": [{"charge": "+1", "sites_by_where_its_carriers_lie": {"some trapped elsewhere in the film": 5, "on or beside the defect": 1}, "sites_where_it_is_the_lowest_of_the_charges_tried_somewhere_in_the_gap": 6, "sites_by_unpaired_electrons": {"1": 6}, "sites_by_element_with_most_spin": {"O": 6}, "the_guests_spin_and_bonds_are_of": "the 1 of these sites with no carrier elsewhere", "spin_on_the_added_C_where_the_state_has_unpaired_electrons": {"mean": 0.0, "sites": 1}, "bonds_of_the_added_C": {"O": {"mean_number": 3.0, "mean_length_angstrom": 1.28}}, "formation_energy_in_r2scan_ev": {"mean": 5.09, "standard_deviation": 0.22, "sites": 6}}, {"charge": "0", "sites_where_it_is_the_lowest_of_the_charges_tried_somewhere_in_the_gap": 6, "sites_by_unpaired_electrons": {"0": 6}, "bonds_of_the_added_C": {"O": {"mean_number": 2.7, "mean_length_angstrom": 1.25}}, "formation_energy_in_r2scan_ev": {"mean": 5.16, "standard_deviation": 0.26, "sites": 6}}, {"charge": "−1", "sites_by_where_its_carriers_lie": {"some trapped elsewhere in the film": 3, "on or beside the defect": 3}, "sites_where_it_is_the_lowest_of_the_charges_tried_somewhere_in_the_gap": 0, "sites_by_unpaired_electrons": {"1": 6}, "sites_by_element_with_most_spin": {"Hf": 3, "C": 3}, "the_guests_spin_and_bonds_are_of": "the 3 of these sites with no carrier elsewhere", "spin_on_the_added_C_where_the_state_has_unpaired_electrons": {"mean": 0.62, "standard_deviation": 0.04, "sites": 3}, "bonds_of_the_added_C": {"O": {"mean_number": 2.7, "mean_length_angstrom": 1.32}}, "formation_energy_in_r2scan_ev": {"mean": 9.31, "standard_deviation": 0.56, "sites": 6}}, {"charge": "−2", "sites_by_where_its_carriers_lie": {"on or beside the defect": 6}, "sites_where_it_is_the_lowest_of_the_charges_tried_somewhere_in_the_gap": 6, "sites_by_unpaired_electrons": {"0": 6}, "bonds_of_the_added_C": {"O": {"mean_number": 2.3, "mean_length_angstrom": 1.34}, "Si": {"mean_number": 0.7, "mean_length_angstrom": 2.0}, "Hf": {"mean_number": 0.2, "mean_length_angstrom": 2.32}}, "formation_energy_in_r2scan_ev": {"mean": 12.44, "standard_deviation": 0.79, "sites": 6}}], "film": {"cells": 6, "atoms_in_a_cell": {"Hf": 18, "O": 72, "Si": 18}, "atoms_of_all_its_cells_by_number_of_bonds_in_r2scan": {"Hf": {"5": 20, "6": 59, "7": 25, "8": 4}, "O": {"2": 219, "3": 196, "4": 17}, "Si": {"4": 107, "5": 1}}, "density_in_r2scan_rvv10_g_per_cm3": 5.42, "static_dielectric_constant_in_r2scan": 9.19, "electronic_dielectric_constant_in_r2scan": 3.09, "gap_in_hse06_ev": 5.94, "gap_in_r2scan_ev": 4.77, "cells_found_to_trap_one_hole_stably_with_nothing_added_in_hse06": "6 of 6", "level_of_that_hole_above_valence_edge_in_hse06_ev": {"mean": 0.82, "standard_deviation": 0.19, "sites": 6}, "cells_found_to_trap_one_electron_stably_with_nothing_added_in_hse06": "6 of 6", "level_of_that_electron_above_valence_edge_in_hse06_ev": {"mean": 5.36, "standard_deviation": 0.13, "sites": 6}}, "run_times": ["a batch of r²SCAN relaxations in our DFT code, 151 runs (108 atoms): 13 to 1,163 s each on 16 vCPUs (AMD EPYC, Intel Xeon).", "a batch of HSE06 relaxations in our DFT code, 36 runs (108 atoms): 52 to 1,372 s each on 16 vCPUs (AMD EPYC).", "a batch of HSE06 single points in our DFT code, 5 runs (108 atoms): 115 to 280 s each on 16 vCPUs (AMD EPYC)."]}